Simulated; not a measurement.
{"formula": "Zr2Ti", "space_group": "P-62m", "property": "magnetic ground state among collinear orders", "method": {"name": "r²SCAN", "program": "dft", "known_error": "On metals with no moment on V to Ni or in an f shell in our tests, it told rightly whether a magnet has a net moment or is an antiferromagnet in 4 of 7, gave moments to 7 of 18 that have no magnetic order, and made weak magnets' moments several times too large. Its competing phases and elements may have used any of our builds. Put on one zero, their energies agreed within 0.13 meV per atom in nine of ten, but about one magnetic run in fifty ended in another state."}, "notes": ["The moments are spins alone, and a site's is that within a sphere whose radius is about 0.4 of its atom's shortest bond."], "caution": "Some of these results are doubtful; see the notes after them.", "structure": {"cell": {"a": 5.475, "c": 4.981}, "sites": [["Zr", "1a", 0, 0, 0], ["Zr", "3g", 0.347, 0, 0.5], ["Ti", "2c", "1/3", "2/3", 0]], "relaxed_in": "r²SCAN", "starting_structure": "a calculated one from the Open Quantum Materials Database"}, "values": {"magnetic_order": "antiferromagnetic", "kind_of_order_is_decided_in_this_method": true, "net_moment_μB_per_formula_unit": 0.0, "site_moments_μB": {"Ti": [0.73, -0.73]}, "list_of_orders": [{"order": "the ground state's order (spins opposed in all of the Ti–Ti pairs at 3.15 Å)", "energy_meV_per_magnetic_atom": -6.4}, {"order": "no moments", "energy_meV_per_magnetic_atom": 0}]}, "ground_state": {"method": "r²SCAN", "program": "dft", "energy_above_hull_meV_per_atom": 64}, "notes_on_the_results": {"notes": ["By their coarse meshes of k-points, the list's energies can be several meV off.", "Another structure of this formula, one from OQMD in space group Cmcm, lies 21 meV per atom below the crystal.", "Spins are opposed in all of the Ti–Ti pairs at 3.16 Å. The spins form alternating (100) layers, 1.6 to 3.2 Å apart. Only some starts reach its moments, and DFT often gives such a metal moments that the real one lacks, so this one's may not be real.", "This is the lowest state found from 11 collinear starts. The list's distances and energies, per Ti, are from rougher runs with fewer k-points, on the structure relaxed from parallel spins. With the two compared states relaxed and with the full k-points, this state lies 8.8 meV per Ti below the state without moments."]}}